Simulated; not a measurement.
{"formula": "Na4FeI6F", "space_group": "F-43m", "property": "band gap", "method": {"name": "HSE06, without phonons or spin–orbit coupling, but for the values that name the coupling", "program": "dft", "known_error": "In our tests on 44 magnetic insulators of 3d metals, HSE06 missed the measured gap, mostly an edge of absorption, by 0.7 eV on average, and was usually too wide."}, "notes": ["Whether the gap is direct is judged in the zone of the magnetic cell, which is twice as large as the crystal's primitive cell and folds its bands.", "That is with the moments along c, and is only an estimate, since a magnet's band edges may be other states in the two methods.", "The remaining notes are on the crystal's structure and ground state.", "r²SCAN+U+rVV10 can choose the wrong magnetic order, or give one to a crystal that really has none."], "caution": "The crystal's structure or ground state is in some doubt; see the notes after the results.", "values": {"band_gap_eV": 1.79, "gap_type": "indirect", "least_direct_gap_eV": 1.86, "band_gap_with_spin_orbit_eV": 1.67, "sizes_of_the_largest_moments_within_atomic_spheres_μB": {"Fe": 4.01}}, "structure": {"cell": {"a": 12.411}, "sites": [["Na", "16e", 0.3512, 0.3512, 0.3512], ["Fe", "4a", 0, 0, 0], ["I", "24f", 0.2259, 0, 0], ["F", "4c", 0.25, 0.25, 0.25]], "relaxed_in": "r²SCAN+U+rVV10 (U = 2.5 eV on Fe)", "starting_structure": "a calculated one, made by putting other elements into a structure from the Materials Project or the Crystallography Open Database and relaxing it with the learned potential PET-OMat"}, "ground_state": {"method": "r²SCAN+U+rVV10", "program": "dft", "energy_above_hull_meV_per_atom": 186, "band_gap_eV": 1.0, "band_gap_with_spin_orbit_eV": 0.88, "magnetic_order": "antiferromagnetic"}, "notes_on_the_results": {"notes": ["The gap with spin–orbit coupling is HSE06's, less the 0.12 eV that the coupling takes from the gap in r²SCAN+U+rVV10 on this structure.", "The remaining notes are on the crystal's structure and ground state.", "The ground state's band edges weren't searched for again with spin–orbit coupling, so its gap with that may be too wide."]}, "run_times": {"this_property": ["HSE06 single point with band energies (24 atoms, 8 k-points, bands at 3 k-points, spin-polarised): 2.5 min on 32 vCPUs (Intel Xeon)."]}}